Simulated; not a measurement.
{"material": "P6₃/mcm Zr₅Si₃(0001) on P6₃/mmc Nb₂GaC(0001)", "family": "joints between two conductors", "design": {"substrate": "Nb2GaC", "film": "Zr5Si3", "fit": 1}, "method": "One abrupt interface between two stoichiometric slabs in vacuum, at 0 K, with the film strained to the substrate. Indices are on the axes of each space group's standard setting. Each crystal was relaxed beforehand in r²SCAN+rVV10 in VASP. The learned potential PET-MAD ranked its faces and endings, and with D3 chose the arrangement, and but for magnetic metals and some other magnets set the film's thinning and inner displacements and each slab's far face, which DFT holds as they are. r²SCAN+rVV10 in our DFT code (PAW, 480 eV, dipole correction) relaxed up to 6 Å on each side of the interface, and the same atoms of each slab alone, for up to three pairs of endings. The values are those of the pair with the highest work of separation less the cost of its two cuts, which is the potential's less what the bare slabs gain in DFT.", "check_against_measurements": {"summary": "The works were compared with published values for 30 pairs. The 6 pairs of solid elements, whose values rest on estimated surface energies, were 0.27 J/m² off (root mean square), but the 24 of a metal on a carbide, nitride or boride, mostly measured as liquid drops and then raised by 28% (the median by which the solid metals' calculated surface energies exceed their liquids' measured surface tensions), were 1.3 J/m² too high on average, and their differences hardly beat predicting none (1.15 against 1.26 J/m²). The work functions of 41 faces, nearly all of elements, were 0.31 eV off, and 0.11 eV too low on average. Works between other compounds, and the distance, are unchecked. About a fifth of the library was added after this comparison: most of its magnets, ordered alloys and semimetals, every crystal of over 24 atoms, and those with Pr, Nd or a noble gas.", "properties": {"work of separation": {"bar": "missed, with an error in a change of 1.18 J/m², against a bar of 0.45 and 1.44 for predicting no change", "least_change_taken_as_resolved": "1.45 J/m²"}, "contact potential": {"bar": "missed, with an error in a change of 0.41 eV, against a bar of 0.30 and 0.82 for predicting no change", "least_change_taken_as_resolved": "0.45 eV"}}}, "warnings": ["Nothing tests how far the two crystals would react in time, or whether this interface could be grown. Other faces, endings or oxygen contents can give very different values."], "substrate": {"formula": "Nb2GaC", "space_group": "P6_3/mmc", "lattice_lengths_A": [3.126, 3.126, 13.54], "face": "(0001)", "cells_in_the_ending": 1, "outer_planes_before_relaxing": "Nb, C at 1.2 Å, Nb at 2.5 Å", "on_the_relaxed_bare_face": "each element's outermost atom lies at a depth of 0.0 Å for Nb, 1.1 Å for C and 4.6 Å for Ga", "bare_work_function_eV": 4.78}, "film": {"formula": "Zr5Si3", "space_group": "P6_3/mcm", "lattice_lengths_A": [7.985, 7.985, 5.552], "face": "(0001)", "cells_in_the_ending": 1, "outer_planes_before_relaxing": "Zr₃Si₃, Zr₂ at 1.4 Å, Zr₃Si₃ at 2.8 Å", "on_the_relaxed_bare_face": "each element's outermost atom lies at a depth of 0.0 Å for Si and 0.1 Å for Zr", "note": "The lattice lengths are the unstrained crystal's, and the bare levels the strained film's.", "bare_work_function_eV": 4.09}, "fit": "1 cell of Zr₅Si₃(0001) on 7 of Nb₂GaC(0001), with [11-20] along [5-4-10], in 59.2 Å² and 96 atoms; the film is strained by +3.6% and +3.6% in the plane and −1.9% along its normal", "values": {"work_of_separation_J_per_m2": 4.26, "shortest_distance_across_A": 2.68, "contact_potential_eV": -0.68}, "standard_errors": {}, "definitions": {"work_of_separation_J_per_m2": "The energy to part the interface into two relaxed slabs, with the film still strained.", "shortest_distance_across_A": "The shortest distance between an atom of the substrate and one of the film.", "contact_potential_eV": "The film's work function less the substrate's, on the bare faces that join."}, "search": ["the learned potential PET-MAD, with D3's dispersion, relaxed 128 placings of 6 pairs of endings, and has a work of separation of 4.62 J/m² for this one", "Nb₂GaC ends, before relaxing and in one cell of its face, in Nb, C at 1.2 Å, Nb at 2.5 Å", "Zr₅Si₃ ends, before relaxing and in one cell of its face, in Zr₃Si₃, Zr₂ at 1.4 Å, Zr₃Si₃ at 2.8 Å"], "other_endings": ["in the same DFT with Nb₂GaC ending in Ga, Nb at 2.2 Å and Zr₅Si₃ ending in Zr₂, Zr₃Si₃ at 1.4 Å, Zr₂ at 2.8 Å, which ranks 0.22 J/m² behind: contact potential −1.35 eV and work of separation 4.00 J/m², with a bare work function of 4.36 eV for Nb₂GaC, a bare work function of 3.01 eV for Zr₅Si₃ and Si–Ga nearest across (its joined cell's furthest atom, of Ga, moved 1.71 Å; less sure, for a rearranged joined cell)", "in the same DFT with Zr₅Si₃ ending in Zr, Zr₃Si₃ at 1.4 Å, Zr₂ at 2.8 Å (the cut goes through a plane of Zr₂, and leaves it partly filled, with Zr), which ranks 0.69 J/m² behind: contact potential −1.57 eV and work of separation 3.61 J/m², with a bare work function of 3.21 eV for Zr₅Si₃ and Zr–Nb nearest across (its joined cell's furthest atom, of Zr, moved 0.53 Å)"], "bonding": "shortest distance across 2.68 Å (Si–Nb, the film's atom first); contacts within 1.17 times their covalent radii and 0.7 Å of both atoms' shortest: Si–Nb 15.2 per nm² at 2.68–3.07 Å, Zr–Nb 16.9 per nm² at 2.95–3.33 Å", "structure": {"cell_A": [[-1.563, 8.122, 0.0], [-6.252, -5.415, 0.0], [0.0, 0.0, 40.32]], "symbols": "Ga Nb C Nb Ga Nb C Nb Ga Nb C Nb Ga Nb C Nb Ga Nb C Nb Ga Nb C Nb Ga Nb C Nb Ga Nb C Nb Ga Nb C Nb Ga Nb C Nb Ga Nb C Nb Ga Nb C Nb Ga Nb C Nb Ga Nb C Nb Zr Zr Zr Zr Zr Si Si Si Zr Zr Zr Zr Zr Si Si Si Zr Zr Zr Zr Zr Si Si Si Zr Zr Zr Zr Zr Si Si Si Zr Zr Zr Zr Zr Si Si Si", "substrate_atoms": 56, "positions_from_the_learned_potential_A": [[-4.69, -0.91, 7.31], [-3.13, -1.81, 9.41], [-4.69, -2.71, 10.64], [-4.69, -0.9, 11.86], [-3.13, -1.8, 14.03], [-4.69, -0.86, 16.21], [-4.69, -2.71, 17.39], [-3.13, -1.83, 18.58], [-6.25, 1.8, 7.31], [-4.69, 0.9, 9.41], [-6.26, -0.0, 10.64], [-6.25, 1.8, 11.86], [-4.69, 0.9, 14.03], [-6.22, 1.79, 16.21], [-6.22, 0.0, 17.47], [-4.69, 0.9, 18.95], [-3.12, 1.8, 7.31], [-1.57, 0.9, 9.41], [-3.13, -0.0, 10.64], [-3.13, 1.8, 11.86], [-1.56, 0.9, 14.03], [-3.16, 1.79, 16.21], [-3.14, 0.02, 17.47], [-1.55, 0.94, 18.63], [-4.69, 4.51, 7.31], [-3.13, 3.61, 9.41], [-4.69, 2.71, 10.64], [-4.69, 4.51, 11.86], [-3.13, 3.61, 14.03], [-4.7, 4.5, 16.17], [-4.7, 2.68, 17.47], [-3.1, 3.62, 18.58], [-6.25, -3.61, 7.31], [-6.25, 3.61, 9.41], [-0.0, -0.0, 10.64], [-6.25, -3.61, 11.86], [-6.25, 3.61, 14.03], [-6.25, -3.61, 16.16], [-0.0, 0.01, 17.39], [-6.29, 3.6, 18.64], [-1.56, 4.51, 7.31], [-6.25, -1.81, 9.41], [-1.57, 2.71, 10.64], [-1.57, 4.51, 11.86], [-6.25, -1.8, 14.03], [-1.55, 4.51, 16.17], [-1.56, 2.71, 17.39], [-6.23, -1.83, 18.63], [-1.56, -0.91, 7.31], [-1.57, 6.32, 9.41], [-3.13, 5.41, 10.64], [-1.57, -0.9, 11.86], [-1.56, 6.32, 14.03], [-1.57, -0.89, 16.17], [-3.13, 5.41, 17.36], [-1.58, 6.33, 18.58], [-4.7, 0.9, 33.01], [-6.26, -3.62, 33.01], [-1.13, 4.71, 31.54], [-1.97, -0.63, 31.54], [-4.73, 4.02, 31.54], [-4.64, -1.65, 31.77], [-2.52, 2.22, 31.77], [-6.93, 2.12, 31.78], [-6.25, -3.62, 30.34], [-4.69, 0.89, 30.34], [-3.57, -2.02, 28.97], [-2.72, 3.32, 28.97], [-1.52, 6.8, 28.97], [-6.35, -1.05, 28.96], [-2.16, 0.42, 28.96], [-5.54, 3.31, 28.95], [-4.69, 0.89, 27.61], [-6.25, -3.62, 27.61], [-1.12, 4.71, 26.24], [-1.96, -0.63, 26.24], [-4.73, 4.02, 26.24], [-4.58, -1.67, 26.24], [-2.52, 2.27, 26.24], [-6.96, 2.09, 26.24], [-6.25, -3.61, 24.82], [-4.68, 0.9, 24.89], [-3.6, -2.0, 23.52], [-2.72, 3.29, 23.53], [-1.48, 6.82, 23.52], [-6.33, -1.08, 23.56], [-2.15, 0.46, 23.55], [-5.57, 3.31, 23.56], [-4.69, 0.89, 22.16], [-6.24, -3.61, 21.78], [-1.24, 4.76, 21.04], [-1.93, -0.75, 21.04], [-4.63, 4.11, 21.04], [-4.6, -1.54, 20.79], [-2.62, 2.19, 20.79], [-6.84, 2.04, 20.79]], "relaxed_positions_A": [[-4.69, -0.91, 7.31], [-3.13, -1.81, 9.41], [-4.69, -2.71, 10.64], [-4.69, -0.9, 11.86], [-3.13, -1.8, 14.03], [-4.69, -0.87, 16.2], [-4.69, -2.72, 17.39], [-3.12, -1.83, 18.59], [-6.25, 1.8, 7.31], [-4.69, 0.9, 9.41], [-6.26, -0.0, 10.64], [-6.25, 1.8, 11.86], [-4.69, 0.9, 14.03], [-6.22, 1.78, 16.21], [-6.23, 0.0, 17.47], [-4.69, 0.91, 18.97], [-3.12, 1.8, 7.31], [-1.57, 0.9, 9.41], [-3.13, -0.0, 10.64], [-3.13, 1.8, 11.86], [-1.56, 0.9, 14.03], [-3.16, 1.78, 16.21], [-3.14, 0.02, 17.48], [-1.55, 0.93, 18.63], [-4.69, 4.51, 7.31], [-3.13, 3.61, 9.41], [-4.69, 2.71, 10.64], [-4.69, 4.51, 11.86], [-3.13, 3.61, 14.03], [-4.69, 4.5, 16.18], [-4.7, 2.69, 17.47], [-3.1, 3.64, 18.59], [-6.25, -3.61, 7.31], [-6.25, 3.61, 9.41], [-0.0, -0.0, 10.64], [-6.25, -3.61, 11.86], [-6.25, 3.61, 14.03], [-6.26, -3.62, 16.17], [-0.01, 0.01, 17.39], [-6.27, 3.61, 18.62], [-1.56, 4.51, 7.31], [-6.25, -1.81, 9.41], [-1.57, 2.71, 10.64], [-1.57, 4.51, 11.86], [-6.25, -1.8, 14.03], [-1.55, 4.51, 16.17], [-1.55, 2.71, 17.39], [-6.23, -1.82, 18.63], [-1.56, -0.91, 7.31], [-1.57, 6.32, 9.41], [-3.13, 5.41, 10.64], [-1.57, -0.9, 11.86], [-1.56, 6.32, 14.03], [-1.58, -0.9, 16.17], [-3.13, 5.41, 17.36], [-1.59, 6.33, 18.58], [-4.69, 0.9, 33.09], [-6.26, -3.61, 33.09], [-1.13, 4.72, 31.62], [-1.97, -0.62, 31.62], [-4.73, 4.03, 31.62], [-4.63, -1.64, 31.85], [-2.51, 2.23, 31.85], [-6.92, 2.13, 31.85], [-6.25, -3.61, 30.42], [-4.69, 0.9, 30.42], [-3.57, -2.01, 29.05], [-2.72, 3.33, 29.05], [-1.52, 6.81, 29.05], [-6.35, -1.04, 29.03], [-2.16, 0.43, 29.04], [-5.54, 3.32, 29.03], [-4.68, 0.9, 27.69], [-6.25, -3.61, 27.69], [-1.12, 4.72, 26.32], [-1.96, -0.62, 26.32], [-4.72, 4.03, 26.32], [-4.58, -1.66, 26.32], [-2.52, 2.28, 26.32], [-6.96, 2.09, 26.32], [-6.24, -3.62, 24.88], [-4.68, 0.91, 24.95], [-3.57, -1.99, 23.55], [-2.73, 3.3, 23.56], [-1.48, 6.82, 23.55], [-6.31, -1.07, 23.62], [-2.16, 0.48, 23.62], [-5.57, 3.31, 23.62], [-4.69, 0.92, 22.18], [-6.26, -3.61, 21.83], [-1.22, 4.76, 21.08], [-1.94, -0.72, 21.08], [-4.69, 4.08, 21.06], [-4.6, -1.55, 20.8], [-2.61, 2.22, 20.8], [-6.87, 2.05, 20.8]], "largest_force_eV_per_A": 0.021}, "run_times": ["structure search with the learned potential PET-MAD and D3 (96 atoms): 229 s on 16 vCPUs (AMD EPYC).", "r²SCAN+rVV10 relaxation of a slab in our DFT code, 8 runs (40 to 96 atoms): 24 to 214 s each on 16 vCPUs (AMD EPYC, Intel Xeon).", "r²SCAN+rVV10 single point of a slab in our DFT code, 8 runs (40 to 96 atoms): 36 to 398 s each on 16 vCPUs (Intel Xeon)."]}